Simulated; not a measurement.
{"formula": "Na2PbF6", "space_group": "P-31m", "property": "effective masses", "method": {"name": "r²SCAN without spin–orbit coupling or phonons, as the bare bands' conductivity masses, averaged over each edge's carriers at 300 K", "program": "The DFT code and BoltzTraP2 26.3.1", "known_error": "We have no test on bands as narrow as its holes', whose masses depend strongly on the functional, and whose real carriers often hop as small polarons, while in our tests the electrons' masses of 12 semiconductors were 8% off HSE06's."}, "notes": ["A carrier's mass is the harmonic mean over directions.", "The distance to the next band is the least at one k-point, among the states within 0.1 eV of the edge.", "The remaining notes are on the crystal's structure and ground state.", "The gap of a halide in r²SCAN is typically 25 to 35% too narrow, by our tests."], "structure": {"cell": {"a": 5.526, "c": 4.836}, "sites": [["Na", "2c", "1/3", "2/3", 0], ["Pb", "1b", 0, 0, 0.5], ["F", "6k", 0.3089, 0, 0.2543]], "relaxed_in": "r²SCAN", "starting_structure": "a calculated one, made by putting other elements into a structure from the Materials Project or the Crystallography Open Database and relaxing it with the learned potential PET-OMat"}, "values": {"electron_mass_mₑ": 0.91, "electron_masses_by_direction_mₑ": {"in the ab plane": 0.93, "along c": 0.88}, "electron_density_of_states_mass_mₑ": 0.88, "effective_density_of_conduction_states_at_300_K_per_cm3": 2.1e+19, "conduction_bottom_at": "Γ", "distance_to_the_next_conduction_band_eV": "over 5", "hole_mass_mₑ": 17, "hole_masses_by_direction_mₑ": {"in the ab plane": 25, "along c": 10}, "hole_density_of_states_mass_mₑ": 26, "effective_density_of_valence_states_at_300_K_per_cm3": 3.3e+21, "valence_top_at": "M", "distance_to_the_next_valence_band_eV": 0.0}, "ground_state": {"method": "r²SCAN", "program": "dft", "energy_above_hull_meV_per_atom": 0, "magnetic_order": "none"}, "notes_on_the_results": {"notes": ["Electrons, whose edge lies at Γ: 0.93 mₑ in the ab plane and 0.88 along c, with a harmonic mean of 0.91. Their density-of-states mass, with all bands and valleys, is 0.88 mₑ. At the edge's own wavevector, the next band lies 6.42 eV higher. Among the states within 0.1 eV of the edge, that vertical distance falls to about 6.17 eV."]}, "run_times": {"this_property": ["r²SCAN single point with band energies, 2 runs (9 atoms, 80 k-points): 7 s (bands at 70 k-points) and 7 s (bands at 26 k-points) on 4 vCPUs.", "r²SCAN single point with band energies, 3 runs (9 atoms, 80 k-points): from 4 s (bands at 260 k-points) to 9 s (bands at 320 k-points) on 16 vCPUs (AMD EPYC), summing to 19 s.", "BoltzTraP2, band interpolation and Boltzmann transport (9 atoms, 10 bands, 316 irreducible k-points): 12 s on 4 vCPUs (AMD EPYC).", "Together these used 6.8 vCPU-minutes."]}}